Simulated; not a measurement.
{"formula": "MoN", "space_group": "P6_3/mmc", "property": "vacancy", "of": {"defect": "N vacancy", "charge": 0}, "method": {"name": "r²SCAN supercell, relaxed in a fixed cell", "program": "dft", "known_error": "In 25 pure metals the vacancy's energy was 0.3 eV from the measured one on average and up to 1.1 eV off; no alloy or metallic compound was checked, and of magnetic compounds only two oxides, whose O vacancies were 0.3 and 0.9 eV too high."}, "notes": ["It is in a supercell of 96 atoms that repeats every 9.9 Å.", "In the compound the chemical potential of N is at most its element's, and wherever it is lower, the vacancy costs less by as much."], "caution": "The crystal's structure or ground state is in some doubt; see the notes after the results.", "structure": {"cell": {"a": 2.846, "c": 11.391}, "sites": [["Mo", "2a", 0, 0, 0], ["Mo", "2b", 0, 0, 0.25], ["N", "4f", "1/3", "2/3", 0.1301]], "relaxed_in": "r²SCAN", "starting_structure": "a calculated one from the Materials Project"}, "values": {"formation_energy_with_its_atom_put_in_its_element_eV": 1.35, "the_same_with_no_atom_moved_eV": 1.46, "element_as": "N₂ molecules", "change_of_net_moment_muB": 0.0}, "ground_state": {"method": "r²SCAN", "program": "dft", "energy_above_hull_meV_per_atom": 47, "magnetic_order": "none"}, "notes_on_the_results": {"notes": ["Relaxing moves the nearest atoms: 6 Mo by 0.01 Å inwards on average.", "A learned potential (PET-OMat) gave DFT its first guess, and found no other low minimum by pushing the atoms around this vacancy.", "The remaining notes are on the crystal's structure and ground state.", "Another structure of this formula, a measured one (COD 1532798) in space group P6_3mc, lies 14 meV per atom below the crystal."]}, "run_times": {"this_property": ["The learned potential PET-OMat, relaxations of a supercell with a vacancy (95 atoms, 1 defect position): 40 s on 16 vCPUs (AMD EPYC).", "r²SCAN relaxation in a fixed cell, 2 runs (3×3×3 k-mesh): 2.9 min (96 atoms, 4 steps) and 9.9 min (95 atoms, 6 steps) on 16 vCPUs (AMD EPYC).", "r²SCAN single point, 4 runs (95 atoms): from 94 s (3×3×3 k-mesh) to 7.7 min (3×3×3 k-mesh, spin-polarised) on 16 vCPUs (AMD EPYC), summing to 20 min.", "r²SCAN single point, 2 runs (8 atoms): 3 s (324 k-points) and 7 s (2,160 k-points) on 4 vCPUs (AMD EPYC).", "Together these used 9.0 vCPU-hours.", "Its runs, timed or not, include those on the perfect crystal, but not any shared ones behind its element's energy."]}}